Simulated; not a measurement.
{"formula": "SrCaCdBiAs", "space_group": "Cmc2_1", "property": "Bader charges", "method": {"name": "r²SCAN+rVV10, with Bader's analysis of the density", "program": "our DFT code", "known_error": "In our tests on over 100 crystals, our DFT code's and VASP's mean charges of an element differed by 0.01 e in the median, and by about 0.3 e at most, in perchlorates, where our DFT code's match a calculation with all the electrons."}, "notes": ["A Bader charge is not an oxidation state: in a salt it's usually smaller, and in an alloy it also counts how the atoms share the space.", "Our own script averages the atoms' charges, and gives any maximum of the density on a bond between two like atoms of a non-metal or metalloid to those atoms.", "The values leave out spin–orbit coupling.", "The remaining notes are on the crystal's structure and ground state.", "The ground state's two gaps alone don't show whether spin–orbit coupling has inverted the bands.", "Without spin–orbit coupling, the gap in r²SCAN+rVV10 of a compound of Pb, Bi or Po can be far wider than the real one, as it is in PbTe and Bi₂Te₃.", "With spin–orbit coupling a gap in r²SCAN+rVV10 is usually too narrow, unless the bands are inverted, so it needn't be nearer the real one than the gap without."], "values": {"mean_charges_e": {"Sr": 1.42, "Ca": 1.39, "Cd": 0.12, "Bi": -1.32, "As": -1.61}, "mean_basin_volumes_Å3": {"Sr": 21.5, "Ca": 14.6, "Cd": 24.2, "Bi": 48.9, "As": 37.1}}, "structure": {"cell": {"a": 4.53, "b": 18.094, "c": 7.138}, "sites": [["Sr", "4a", 0, 0.1868, 0], ["Ca", "4a", 0, 0.0203, 0.2969], ["Cd", "4a", 0, 0.4073, 0.1361], ["Bi", "4a", 0, 0.1754, 0.5054], ["As", "4a", 0, 0.4433, 0.5135]], "relaxed_in": "r²SCAN+rVV10", "starting_structure": "a calculated one from the Open Quantum Materials Database"}, "ground_state": {"method": "r²SCAN+rVV10", "program": "our DFT code", "energy_above_hull_meV_per_atom": 0, "magnetic_order": "none"}, "run_times": {"this_property": ["Our DFT code, r²SCAN+rVV10 single point with Bader charges (10 atoms, 120 k-points): 69 s on 4 vCPUs (Intel Xeon)."]}}